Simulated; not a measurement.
{"material": "amorphous B₅₇Mg₃₁Si₁₂ oxide", "family": "silicate glasses and oxynitrides", "design": {"base": "B", "second": "Si", "second_percent": 12, "third": "Mg", "third_percent": 31, "fourth": null, "fourth_percent": 0, "nitrogen": 0}, "nominal_atomic_percent": {"B": 23.7, "Mg": 12.89, "O": 58.42, "Si": 4.99}, "method": "The learned potential PET-MAD-S 1.6 cooled 6 melts of about 101 atoms (starting temperature 2700 to 3700 K) at 74 to 100 K/ps, with its pressure corrected to DFT's, to 45% of their starting temperature, and then to 300 K in a few ps. r²SCAN+rVV10 then relaxed each glass's atoms and volume at 0 K. Springs kept the hot anions from pairing. So fast a quench leaves more disorder than a real glass has, and the composition may really crystallise or unmix. VASP then calculated the cells in r²SCAN+rVV10 at one k-point, without spin. A learned potential proposes how the ions follow a strain or a field, and directions in which it slides are pinned. That can leave one cell's modulus a fifth too high. The moduli are Voigt's averages, an upper bound. Neighbours are counted within 1.32 times the cation's usual distance to its three nearest anions, and their means are over the cations. The mean bond length averages each kind of bond's median. The formation energy is from the elements' crystals and molecules, with no correction. The electrons' responses are plain r²SCAN's. The spectrum is of independent electrons on a finer mesh, with the empty bands raised by HSE06's shift. Tauc's line is fitted where α is 30,000 to 200,000 per cm, and no gap is given where it ends well below the cells' lowest transitions. The index is at 633 nm, from ε∞ in a finite field, with that spectrum's dispersion.", "check_against_measurements": {"summary": "Against measurements on dense films and bulk glasses of oxides and oxynitrides, this method's mean error, and its root-mean-square error in a change, were: density 1% low and 5% (45 cases); Young's modulus 18% low and 21% (29 cases); index 1% high and 3% (34 cases); dielectric constant κ 3% low and 37% (76 cases); Tauc gap 13% low and 23% (31 cases, and 1 with no value). Over amorphous materials of all sorts, they were 1% high and 2% for 50 bond lengths, and 1% high and 13% for 53 coordination numbers. No formation energy or thermal conductivity was compared.", "properties": {"density": {"bar": "met", "least_change_taken_as_resolved": "12%"}, "Young's modulus": {"bar": "missed, with an error in a change of 21% (23% among films), against a bar of 11% and 64% for predicting no change", "least_change_taken_as_resolved": "26%"}, "refractive index": {"bar": "missed, with an error in a change of 4.1% among films, against a bar of 3.5% and 19% for predicting no change", "least_change_taken_as_resolved": "7%"}, "dielectric constant κ": {"bar": "missed, with an error in a change of 37% (45% among films), against a bar of 15% and 90% for predicting no change", "least_change_taken_as_resolved": "57%"}, "Tauc gap": {"bar": "missed, with an error in a change of 23%, against a bar of 9% and 39% for predicting no change", "least_change_taken_as_resolved": "26%"}, "mean bond length": {"bar": "missed, with an error in a change of 2.7% among films, against a bar of 2% and 22% for predicting no change", "least_change_taken_as_resolved": "4%"}, "mean coordination number": {"bar": "missed, with an error in a change of 13% (15% among films), against a bar of 10% and 69% for predicting no change", "least_change_taken_as_resolved": "17%"}}}, "density_g_per_cm3": {"mean": 2.364, "standard_error": 0.038, "cells": 6}, "youngs_modulus_gpa": {"mean": 63.406, "standard_error": 5.117, "cells": 6}, "refractive_index": {"mean": 1.551, "standard_error": 0.011, "cells": 4}, "static_dielectric_constant": {"mean": 5.635, "standard_error": 0.233, "cells": 4}, "tauc_gap_ev": {"mean": 6.713, "standard_error": 0.065, "cells": 4}, "mean_coordination": {"mean": 3.734, "standard_error": 0.04, "cells": 6}, "mean_bond_length_angstrom": {"mean": 1.668, "standard_error": 0.003, "cells": 6}, "formation_energy_ev_per_atom": {"mean": -2.716, "standard_error": 0.005, "cells": 6}, "neighbours": {"B": {"O": {"number": 3.09, "median_distance_angstrom": 1.378}}, "Mg": {"O": {"number": 4.821, "median_distance_angstrom": 2.025}}, "O": {"B": {"number": 1.257, "median_distance_angstrom": 1.378}, "Mg": {"number": 1.062, "median_distance_angstrom": 2.025}, "Si": {"number": 0.339, "median_distance_angstrom": 1.626}}, "Si": {"O": {"number": 4.0, "median_distance_angstrom": 1.626}}}, "spectrum": {"note": "Near and below the gap it includes the defect states that so fast a quench leaves.", "photon_energy_ev": [5.7, 6.2, 6.7, 7.2, 7.7, 8.2, 8.7, 9.2, 9.7], "epsilon_2": [0.0, 0.005, 0.032, 0.086, 0.193, 0.354, 0.626, 1.041, 1.714]}, "notes_on_the_results": {"remarks": ["HSE06's highest filled and lowest empty levels at Γ, which may be a defect's, lie 6.05, 5.97, 5.97, 5.93 eV apart in the cells. It puts the six levels on each side of the gap 1.17 eV further apart, on average, than r²SCAN does.", "Tauc's line is fitted to the cells' mean r²SCAN spectrum of independent electrons, raised by that much, where α is 30,000 to 200,000 cm⁻¹. α first reaches 10,000 cm⁻¹ at 7.00 eV and 100,000 cm⁻¹ at 8.40 eV.", "The cells' own indices are 1.566, 1.569, 1.521, 1.548, and those cells' mean density is 2.395 g/cm³."]}, "run_times": ["melt and quench on the learned potential PET-MAD-S 1.6 (with VASP's single points, to correct its pressure), 6 runs (101 atoms): 6,471 to 6,590 s each on 4 vCPUs (AMD EPYC).", "r²SCAN+rVV10 relaxation in VASP, 6 runs (101 atoms): 220 to 513 s each on 16 vCPUs (AMD EPYC).", "r²SCAN response to a field in VASP, 4 runs (101 atoms): 491 to 768 s each on 16 vCPUs (AMD EPYC, Intel Xeon).", "r²SCAN+rVV10 force constants in VASP, 4 runs (101 atoms): 396 to 487 s each on 16 vCPUs (AMD EPYC, Intel Xeon).", "r²SCAN+rVV10 elastic constants in VASP, 6 runs (101 atoms): 554 to 1,232 s each on 16 vCPUs (AMD EPYC, Intel Xeon).", "HSE06 levels in VASP, 4 runs (101 atoms): 80 to 148 s each on 16 vCPUs (AMD EPYC).", "r²SCAN optical spectrum in VASP, 4 runs (101 atoms): 340 to 632 s each on 16 vCPUs (AMD EPYC, Intel Xeon)."]}